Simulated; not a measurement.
{"formula": "AgTaO3", "space_group": "R-3c", "property": "relaxed structure and ground state", "method": {"name": "r²SCAN", "program": "VASP 6.6.1", "in_general": "The crystal is relaxed with density functional theory in VASP, a plane-wave PAW code, using r²SCAN, a meta-GGA functional, with spin. DFT starts from a learned potential's guess (PET-MAD or PET-OMat) where that lies near the starting structure, and from the starting structure too where the guess goes far. A few collinear magnetic orders are tried wherever a moment survives, and the relaxation keeps the starting symmetry unless such an order lowers it. All this is at 0 K, for perfectly ordered crystals, without zero-point energy, spin–orbit coupling, a Hubbard U or long-range dispersion forces. VASP gives the energies, forces and stresses, and our own optimiser moves the atoms and the cell, with the stress corrected for the finite cutoff."}, "structure": {"cell": {"a": 5.523, "c": 13.764}, "sites": [["Ag", "6a", 0, 0, 0.25], ["Ta", "6b", 0, 0, 0], ["O", "18e", 0.442, 0, 0.25]], "relaxed_in": "r²SCAN", "starting_structure": "a measured one from the Crystallography Open Database", "before_relaxation": {"space_group": "R3c", "cell": {"a": 5.528, "c": 13.716}, "sites": [["Ag", "6a", 0, 0, 0], ["Ta", "6a", 0, 0, 0.2492], ["O", "18b", 0.0097, 0.4499, 0.4982]]}}, "values": {"volume_Å3_per_atom": 12.12, "density_g_per_cm3": 9.23, "formation_energy_eV_per_atom": -2.238, "cohesive_energy_eV_per_atom": 6.07, "band_gap_eV": 2.3, "least_direct_gap_eV": 2.39, "magnetic_order": "none"}, "measured": ["Measured at an unlisted temperature, in space group R3c: a = 5.528 Å and c = 13.716 Å (Zeitschrift für Kristallographie 177, 53, 1986; COD 8103400). The relaxed volume is 0.2% larger. The relaxed crystal is more symmetric than the measured one: its cell's shape differs by strains of up to 0.3%, and its atoms are displaced by up to 0.05 Å."], "notes_on_the_results": {"notes": ["Relaxed AgTaO₃: space group R-3c, 10 atoms in the primitive cell, 12.12 Å³ per atom, 9.23 g/cm³", "The crystal began in space group R3c with 10 atoms in the primitive cell, and ended within 0.03 Å of this higher symmetry.", "Neighbours: Ag has 9 O (3 at 2.44 and 6 at 2.81 Å) [3 more O at 3.08 Å]. Ta has 6 O at 1.99 Å [TaO₆ octahedron]. O has 2 Ta at 1.99 Å (161° apart) and 3 Ag (1 at 2.44 and 2 at 2.81 Å). The shortest Ag–Ta distance is 3.39 Å, Ag–Ag 3.93 Å and Ta–Ta 3.93 Å.", "Formation energy: −2.238 eV per atom, from fcc Ag (space group Fm-3m), bcc Ta (space group Im-3m) and O₂ molecules.", "Magnetism: no moments survive from a start with parallel spins.", "Band gap (r²SCAN): 2.30 eV, indirect, from a point near k = (0.53, 0, 0.11) to the zone-boundary point k = (0, 0.5, 1). The least direct gap is 2.39 eV, at the zone-boundary point k = (0, 0.5, 1). Here k is in the reciprocal axes of the conventional cell."]}, "run_times": {"this_calculation": ["VASP, r²SCAN single point (10 atoms, 50 k-points, spin-polarised, light settings): 82 s on 4 vCPUs (Intel Xeon).", "The learned potential PET-OMat, finite-difference Hessian to precondition DFT's relaxation, 2 runs (10 atoms): 10 to 11 s each on 4 vCPUs (AMD EPYC).", "VASP, r²SCAN relaxation (10 atoms, 50 k-points, 7 steps): 8.8 min on 4 vCPUs (Intel Xeon).", "VASP, r²SCAN relaxation (10 atoms, 196 k-points, 1 step): 51 s on 16 vCPUs (AMD EPYC).", "VASP, r²SCAN single point with band energies (10 atoms, 4×4×4 k-mesh, bands at 80 k-points): 3.7 min on 4 vCPUs (Intel Xeon).", "Together these used 70 vCPU-minutes."]}}